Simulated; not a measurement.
{"formula": "C19H15F3N2", "space_group": "P-1", "property": "spin–orbit splittings at the band edges", "method": {"name": "r²SCAN with spin–orbit coupling", "program": "dft", "known_error": "In our tests on 11 semiconductors with no atom heavier than tellurium, r²SCAN's split-off energies were typically 5% under the measured ones (in Carrier and Wei, arXiv:cond-mat/0403409), while its gaps are usually too narrow, and its spin splittings have had only one test against measurement (Sakano et al., arXiv:1205.3005)."}, "notes": ["The bands, and so the gap, were made self-consistent with spin–orbit coupling, with no atom moved.", "The crystal has an inversion, which with time reversal keeps every level twofold, so no band's spins are split.", "Coordinates of k are in the reciprocal axes of the conventional cell.", "The remaining notes are on the crystal's structure and ground state.", "In a crystal of molecules, the gap in r²SCAN+rVV10 was typically 35 to 45% narrower than by G₀W₀ in our tests."], "values": {"r²SCAN_gap_without_the_coupling_eV": 2.73, "r²SCAN_gap_with_the_coupling_eV": 2.73, "valence_top_at": "zone-boundary point k = (0.5, 0, −0.5)", "conduction_bottom_at": "Γ", "valence_spin_splitting_meV": 0, "valence_spin_splitting_coefficient_α_eV_Å": 0, "conduction_spin_splitting_meV": 0, "conduction_spin_splitting_coefficient_α_eV_Å": 0}, "structure": {"cell": {"a": 5.891, "b": 9.116, "c": 14.785, "alpha": 107.93, "beta": 90.91, "gamma": 90.42}, "sites": [["C", "2i", -0.0144, 0.4085, 0.2736], ["C", "2i", 0.0197, 0.1443, 0.9405], ["C", "2i", 0.0661, 0.4475, 0.7253], ["C", "2i", 0.064, 0.3558, 0.8694], ["C", "2i", 0.08, 0.6016, 0.2066], ["C", "2i", 0.1248, 0.6771, 0.6682], ["C", "2i", 0.1728, 0.3489, 0.2096], ["C", "2i", 0.229, 0.7485, 0.2404], ["C", "2i", 0.231, 0.4634, 0.1684], ["C", "2i", 0.2804, 0.0624, 0.6015], ["C", "2i", 0.2835, 0.1365, 0.532], ["C", "2i", 0.2898, 0.2107, 0.1868], ["C", "2i", 0.3881, 0.7151, 0.3907], ["C", "2i", 0.3906, 0.7884, 0.3202], ["C", "2i", 0.4079, 0.4431, 0.1057], ["C", "2i", 0.4406, 0.0994, 0.6746], ["C", "2i", 0.4496, 0.2475, 0.5362], ["C", "2i", 0.465, 0.1897, 0.1219], ["C", "2i", 0.4755, 0.6959, 0.9182], ["H", "2i", 0.1107, 0.9316, 0.0464], ["H", "2i", 0.1124, 0.4551, 0.9299], ["H", "2i", 0.1005, 0.2103, 1.0076], ["H", "2i", 0.1478, 0.0732, 0.894], ["H", "2i", 0.199, 0.3769, 0.6851], ["H", "2i", 0.1529, 0.975, 0.5988], ["H", "2i", 0.1587, 0.1073, 0.4746], ["H", "2i", 0.218, 0.2956, 0.8369], ["H", "2i", 0.2476, 0.1205, 0.2175], ["H", "2i", 0.2595, 0.6287, 0.3886], ["H", "2i", 0.339, 0.7146, 0.9687], ["H", "2i", 0.4371, 0.0427, 0.729], ["H", "2i", 0.4545, 0.5342, 0.0762], ["H", "2i", 0.4531, 0.3054, 0.4824], ["H", "2i", 0.4433, 0.918, 0.8973], ["N", "2i", 0.0869, 0.7507, 0.1029], ["N", "2i", 0.2263, 0.8233, 0.1791], ["F", "2i", 0.0115, 0.3161, 0.4052], ["F", "2i", 0.1717, 0.825, 0.7195], ["F", "2i", 0.3197, 0.6131, 0.6306]], "relaxed_in": "r²SCAN+rVV10", "starting_structure": "a measured one from the Crystallography Open Database"}, "ground_state": {"method": "r²SCAN+rVV10", "program": "dft", "energy_above_hull_meV_per_atom": 289, "magnetic_order": "none"}, "notes_on_the_results": {"notes": ["Without the coupling, neither edge is a threefold level that lies clear of the other bands, so no split-off energy is given.", "The remaining notes are on the crystal's structure and ground state.", "Its volume ends 6% smaller than in the measured structure from which it began. The calculation leaves out thermal and zero-point expansion."]}, "run_times": {"this_property": ["r²SCAN single point, 2 runs (78 atoms): 20 s (18 k-points) and 56 s (64 k-points) on 16 vCPUs (Intel Xeon).", "r²SCAN single point with band energies, 3 runs (78 atoms, 18 k-points): from 17 s (bands at 44 k-points) to 85 s (bands at 88 k-points) on 16 vCPUs, summing to 2.1 min.", "r²SCAN+SOC single point with band energies (78 atoms, 18 k-points, with a search for the band edges over many further k-points): 49 s on 16 vCPUs (Intel Xeon).", "Together these used 67 vCPU-minutes."]}}